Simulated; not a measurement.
{"formula": "Ba3Au2Si4", "space_group": "C2/m", "property": "electric field gradients and quadrupole couplings", "method": {"name": "r²SCAN", "program": "dft", "known_error": "These runs use's own PAW data, which differ from the ground state's."}, "notes": ["The gradients are for atoms at rest. Vzz is the tensor's principal value of largest size. A coupling is the size of eQVzz/h, for the isotope's tabulated quadrupole moment Q (Stone, IAEA, INDC(NDS)-0833, 2021). A site's number counts its element's sites in the structure's order.", "Spin–orbit coupling is left out, which can move the gradients at and beside Au. In our tests it moved some heavy elements' by next to nothing, and Bi's in Bi₂Se₃ by over half."], "caution": "Some of these results are doubtful; see the notes after them.", "values": {"sites": {"Ba1": {"Vzz_1e21_V_per_m2": -6.73, "asymmetry": 0.07, "isotope": "137Ba", "quadrupole_coupling_size_MHz": 38.4, "highest_NQR_line_MHz": 19.2}, "Ba2": {"Vzz_1e21_V_per_m2": -7.93, "asymmetry": 0.16, "isotope": "137Ba", "quadrupole_coupling_size_MHz": 45.3, "highest_NQR_line_MHz": 22.7}, "Au": {"Vzz_1e21_V_per_m2": 38.6, "asymmetry": 0.23, "Vzz_axis": "at 90° to its shortest bond (to Si)", "isotope": "197Au", "quadrupole_coupling_size_MHz": 511, "highest_NQR_line_MHz": 258}, "Si1": {"Vzz_1e21_V_per_m2": -0.19, "asymmetry": 0.64}, "Si2": {"Vzz_1e21_V_per_m2": 2.71, "asymmetry": 0.6}}}, "structure": {"cell": {"a": 12.559, "b": 4.255, "c": 9.011, "beta": 93.11}, "sites": [["Ba", "2a", 0, 0, 0], ["Ba", "4i", 0.3324, 0, 0.3328], ["Au", "4i", 0.3902, 0, 0.7212], ["Si", "4i", 0.051, 0, 0.3935], ["Si", "4i", 0.2779, 0, 0.9422]], "relaxed_in": "r²SCAN", "starting_structure": "a calculated one from the Alexandria database"}, "ground_state": {"method": "r²SCAN", "program": "dft", "energy_above_hull_meV_per_atom": 43, "magnetic_order": "none"}, "notes_on_the_results": {"notes": ["By Löwdin's projections in the DFT code, Au's d orbitals hold 9.58 electrons, and dxy + dx²−y² − (dxz + dyz)/2 − dz² is −0.06, with z along the axis of Vzz. These counts move charge from anions to cations, so they compare only between sites with like neighbours, and to about 0.03 electron. A positive imbalance makes Vzz more positive, but uneven p orbitals, which aren't counted, often outweigh it.", "The gradient at Au is less sure than the known error says. Those of linear gold(I) were 11 to 38% too small, and those of square-planar gold(III) up to 1.9 mm/s off, most of all where the measured one is near zero.", "At Ba1, Ba2, Si1 and Si2, a coarser mesh of k-points may change the gradient by up to a quarter, or by 0.04 × 10²¹ V/m² where it is small."]}, "run_times": {"this_property": ["r²SCAN single point with electric field gradients (9 atoms, 1,764 k-points): 51 s on 16 vCPUs (Intel Xeon).", "r²SCAN single point with electric field gradients on a coarser k-mesh as a check (9 atoms, 750 k-points): 2.1 min on 4 vCPUs (Intel Xeon).", "r²SCAN single point (9 atoms, 384 k-points): 13 s on 16 vCPUs (AMD EPYC).", "Together these used 26 vCPU-minutes."]}}